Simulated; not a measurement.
{"film": "amorphous In–Ga–Zn oxide (In:Ga:Zn = 2:3:1)", "defect": "an added water molecule", "series": "Water molecules in amorphous In–Ga–Zn oxide (In:Ga:Zn = 2:3:1), from site to site", "method": "Plane-wave PAW DFT in our DFT code, at the one k-point (¼, ¼, ¼) and at the film's own fixed lattice. r²SCAN found the structures, with the middle of a smooth cutoff at 330 eV in the searches and then at 540 eV. HSE06, DD-PBE0 and HISS are single points at those structures, at 510 eV. DD-PBE0 has 1/ε∞ = 0.282 of exact exchange, by the film's calculated ε∞, and HISS is a double range-separated hybrid. An even number of electrons was relaxed without spin, and then tested for a lower magnetic state in r²SCAN, but not in the hybrids. \"HSE06, relaxed\" is no single point, but has each structure converged again in HSE06. At each charge DFT relaxed starting structures about the site. Where a first round of those gave a form of the wanted sort, with an even number of electrons, a learned potential proposed more. The lowest form of that sort was taken, which needn't be the lowest in the cell. Where hops were searched, it then settled, step by step, into any lower minimum that it reaches with its charge kept, either over less than 0.2 eV or, if that minimum is no hop away, by a way no higher than its lowest hop. The film wasn't annealed about it. Only the neutral molecule was searched, whole or split into two hydroxyls. For those, each H in turn was also tried on every O within 6 Å of the chosen one, so they needn't be neighbours. The first starts lay within about 3.5 Å of the chosen O, and were followed wherever they relaxed to. No dispersion correction was added, which would lower a molecule's energy in the film. Its turning and rattling are treated as harmonic vibrations, which is crude in a wide void. A formation energy counts from the free molecule at rest. The edges are from a 2×2×2 mesh through Γ. Electrons that spread over more than a quarter of the atoms are the band's, and give no value. Atoms' charges and spins, lengths and harmonic wavenumbers are r²SCAN's, the last with all but the defect's own atoms held. A free energy adds the ideal gases, those atoms' modes and an O₂'s spin states, less the chosen O's three modes for each O of the film that those atoms include or replace, and no other change in the film's vibrations or edges. To see whether the glass itself had relaxed, each of r²SCAN's forms was undone and relaxed, which can miss a gain. A form one hop away wasn't, and may include one. It's the end of a hop that was recorded, and others may end lower. In, Ga and Zn count as bonded to O, F or N within 2.65, 2.35 and 2.5 Å, and to Cl within 0.35 more. Two anions are bonded within 2.1 Å, or 2.3 with Cl. A metal's count of O leaves out an added O₂. Its bond to O is broken or made if it passes that length by 0.15 Å on both sides. Coordinates are in Å from the middle of the defect's anions, or from the O that has most of a lone hole, as are a form's distances to the chosen site and to other forms. The film's change leaves out any atom that is added or taken out, with its bonds.", "film's_making": "The film is modelled by 8 cubic, periodic and stoichiometric cells of 174 atoms, with no surface and no hydrogen of their own. A learned potential cooled each from a melt, at 10 K/ps from 1,900 to 700 K, at no pressure. r²SCAN relaxed the cells to zero pressure, though a cube keeps a shear stress of about 1 GPa, and aged them: it put a vacancy (neutral, and +2) or a proton at each O, or a hydride beside each metal atom, relaxed, undid that and relaxed again, and kept any form that was over 0.04 eV lower with no O–O or metal–metal bond. A wider search can still find lower ones. A sputtered or ALD film isn't made so, and its structure may differ.", "known_errors": "At 30 sites of ten such defects in three compositions, r²SCAN's search was repeated with up to twice the starts and other random shakes. Of their 55 forms, 51 kept their energy within 0.05 eV. The other four differed by 0.3 to 0.5 eV (20 to 35% of r²SCAN's mean gap), two each way, so a search can miss a lower form. In cells four times as large, relaxed again in r²SCAN at the lower cutoff and with no new search, 55 formation energies moved by 0.13 eV, and 39 levels by 0.12 (root mean squares; both about 9% of that gap). Those of charged added O, of two holes and of two trapped electrons moved by up to 0.5. At the same structures, 16 r²SCAN levels differed in VASP by 0.04 eV, and 47 formation energies by 0.08 (root mean squares; 3 and 6% of that gap).", "lab_check": "No energy or level of this defect in an amorphous film was compared with a measurement, so those and their trends with composition are unchecked. In crystals, the enthalpies of making Zn(OH)₂, GaOOH and In(OH)₃ from their metals' oxides and water vapour were compared with measured ones, at 298 K and with r²SCAN's harmonic modes. HSE06's were 20% off (0.14 eV for each H₂O; a root mean square), within our bar of 0.2 eV, DD-PBE0's 19%, HISS's 18% and r²SCAN's 6%. HSE06's changes between metals were off by 97% of the measured changes (0.2 eV), which misses our bar of 50%, mostly as it binds GaOOH's water too weakly. The other hybrids' were about as far off, and r²SCAN's by 25%.", "cell": {"atoms": "In24 Ga36 Zn12 O102", "side_Å": 12.92, "film's_density_g/cm³": 5.81}, "site": "cell 8, site 99, an O that was chosen beside its cell's widest void", "cell's_gap_eV": {"r²SCAN": 1.4, "HSE06": 2.5, "DD-PBE0": 3.52, "HISS": 3.47, "HSE06, relaxed": 2.58}, "charges": [{"charge": "0", "starting_structures": "178", "it_is": "two hydroxyls", "its_anions": [{"atom": "O", "its_metals_(and_how_many_O_each_has)": "In at 2.09 Å (5 O), In at 2.21 Å (6 O)", "Bader_charge_e": -1.26}, {"atom": "O", "its_metals_(and_how_many_O_each_has)": "Zn at 1.94 Å (4 O), In at 2.14 Å (6 O)", "Bader_charge_e": -1.26}], "hydrogen": [{"nearest_O_Å": 0.974, "next_O_Å": 2.09, "between_those_O_Å": 2.79, "nearest_O's_metals": "Zn at 1.94 Å (4 O), In at 2.14 Å (6 O)", "other_H_Å": 5.554, "Bader_charge_e": 0.62}, {"nearest_O_Å": 0.983, "next_O_Å": 1.84, "between_those_O_Å": 2.81, "nearest_O's_metals": "In at 2.09 Å (5 O), In at 2.21 Å (6 O)", "other_H_Å": 5.554, "Bader_charge_e": 0.61}], "from_the_chosen_site_Å": 2.28, "film's_change": {"furthest_move": "In by 1.28 Å", "move_over_0.5_Å": "1 In, 2 O and 1 Zn", "bonds_broken": "1 In–O and 1 Zn–O", "bonds_made": "1 In–O"}, "atoms_within_3.5_Å_xyz": "In 0.69 -0.46 0.44; O -0.48 1.31 0.72; O 0.36 0.47 -1.57; O -0.94 -1.75 0.96; Ga -0.84 1.86 -1.04; H -2.17 -0.81 -0.03; O 1.23 -2.23 -0.55; O -2.70 -0.24 -0.64; O 2.70 0.24 0.64; Ga 1.76 0.12 -2.72; H 3.18 0.66 -0.09; Ga -1.10 1.98 2.38; O 1.91 -1.51 2.23; O -2.52 0.69 2.21; Zn 2.40 1.74 1.84", "its_own_atoms'_wavenumbers_cm⁻¹": [3603, 3382, 1136, 945, 767, 687, 482, 459, 415, 334, 254, 214], "formation_energy_eV": {"r²SCAN": -0.99, "HSE06": -0.72, "DD-PBE0": -0.77, "HISS": -0.95, "HSE06, relaxed": -0.72}, "to_add_for_a_free_energy_eV": {"against": "0.01 bar of H₂O", "100 °C": 0.85}, "lowest_form_of_the_other_sort": {"it_is": "a whole molecule", "its_anions": [{"atom": "O", "its_metals_(and_how_many_O_each_has)": "Ga at 2.25 Å (5 O)", "Bader_charge_e": -1.26}], "hydrogen": [{"nearest_O_Å": 0.982, "next_O_Å": 1.82, "between_those_O_Å": 2.79, "nearest_O's_metals": "Ga at 2.25 Å (5 O)", "other_H_Å": 1.52, "Bader_charge_e": 0.6}, {"nearest_O_Å": 0.993, "next_O_Å": 1.71, "between_those_O_Å": 2.64, "nearest_O's_metals": "Ga at 2.25 Å (5 O)", "other_H_Å": 1.52, "Bader_charge_e": 0.63}], "from_the_chosen_site_Å": 2.42, "film's_change": {"furthest_move": "O by 0.49 Å", "bonds_made": "1 Ga–O"}, "its_own_atoms'_wavenumbers_cm⁻¹": [3385, 3208, 1675, 958, 878, 512, 304, 252, 186], "formation_energy_eV": {"r²SCAN": -0.58, "HSE06": -0.2, "DD-PBE0": -0.2, "HISS": -0.16, "HSE06, relaxed": -0.18}, "to_add_for_a_free_energy_eV": {"against": "0.01 bar of H₂O", "100 °C": 0.85}}}], "two_hydroxyls_over_the_whole_molecule_eV": {"r²SCAN": -0.41, "HSE06": -0.52, "DD-PBE0": -0.57, "HISS": -0.79, "HSE06, relaxed": -0.53}, "note_on_the_runs": "A run of rough relaxations has up to four, with the time of all and the steps of the longest.", "run_times": ["rough r²SCAN relaxations of a search, in our DFT code, 49 runs (174 to 177 atoms): 93 to 2,669 s each on 4 vCPUs (AMD EPYC, Intel Xeon).", "relaxations with a learned potential, and not DFT (177 atoms): 7 s on one shared H100.", "r²SCAN relaxation and single point, in our DFT code, 3 runs (174 to 177 atoms): 232 to 622 s each on 8 vCPUs (AMD EPYC, Intel Xeon).", "single points in HSE06, DD-PBE0, HISS, with the search for lower states, in our DFT code, 3 runs (174 to 177 atoms): 41 to 42 s each on one H100.", "HSE06 relaxation and single point, in our DFT code, 3 runs (174 to 177 atoms): 24 to 25 s each on one H100.", "r²SCAN force constants by finite differences, in our DFT code, 3 runs (174 to 177 atoms): 201 to 1,409 s each on 8 vCPUs (AMD EPYC, Intel Xeon).", "the molecule H₂O in each method, with its modes, in our DFT code (3 atoms): 160 s on 8 vCPUs (AMD EPYC).", "single points in r²SCAN, HSE06, DD-PBE0, HISS, with the search for lower states, in our DFT code (174 atoms): 132 s on one H100.", "single points in HSE06, with the search for lower states, in our DFT code (174 atoms): 39 s on one H100."]}